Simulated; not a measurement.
{"formula": "LuCu3Fe4O12", "space_group": "Im-3", "property": "effective masses", "method": {"name": "r²SCAN+U without spin–orbit coupling or phonons, as the bare bands' conductivity masses, averaged over each edge's carriers at 300 K", "program": "The DFT code and BoltzTraP2 26.3.1"}, "notes": ["The distance to the next band is the least at one k-point, among the states within 0.1 eV of the edge.", "r²SCAN puts lutetium's filled 4f level too high, so it may form the valence top here or mix into it, where a real crystal's doesn't.", "The moments are held in their order, which a real crystal may have lost at 300 K. Another order, even of nearly the same energy, can halve or double a heavy mass.", "These masses can depend strongly on the U, and with the same U two codes differed by a quarter in one of our tests. Real carriers in such a crystal may hop as small polarons, which are left out.", "The remaining notes are on the crystal's structure and ground state.", "The measured crystal that matches it was made under high pressure, and may be only metastable at normal pressure.", "r²SCAN binds monovalent Cu in oxides too weakly against divalent Cu and the metal, by about 0.1 eV for each Cu atom in our test against measurement. So it makes Cu₂O unstable against CuO and Cu, though the real one is stable.", "In our tests on oxides, the gap in r²SCAN with a U missed measured ones by 0.5 eV on average, and was about as often too wide as too narrow.", "r²SCAN+U can choose the wrong magnetic order, or give one to a crystal that really has none."], "caution": "Some of these results are doubtful; see the notes after them.", "values": {"electron_mass_mₑ": 13, "electron_density_of_states_mass_mₑ": 28, "effective_density_of_conduction_states_at_300_K_per_cm3": 3.8e+21, "distance_to_the_next_conduction_band_of_its_spin_eV": 0.0, "hole_mass_mₑ": 2.4, "hole_density_of_states_mass_mₑ": 4.6, "effective_density_of_valence_states_at_300_K_per_cm3": 2.5e+20, "distance_to_the_next_valence_band_of_its_spin_eV": 0.0}, "structure": {"cell": {"a": 7.351}, "sites": [["Lu", "2a", 0, 0, 0], ["Cu", "6b", 0, 0.5, 0.5], ["Fe", "8c", 0.25, 0.25, 0.25], ["O", "24g", 0, 0.1642, 0.3074]], "relaxed_in": "r²SCAN+U (U = 2.5 eV on Fe)", "starting_structure": "a measured one from the Crystallography Open Database"}, "ground_state": {"method": "r²SCAN+U", "program": "dft", "energy_above_hull_meV_per_atom": 43, "magnetic_order": "antiferromagnetic"}, "notes_on_the_results": {"notes": ["Three bands of one spin meet at the conduction bottom.", "Two bands of one spin meet at the valence top.", "The gap of these bands, 0.96 eV, is well under HSE06's, 2.04, but HSE06 can overstate the gaps of such compounds, so either may be the nearer.", "The magnetic cell is twice as large as the crystal's primitive cell. That folds the bands, so the next band can be the same one, brought from another wavevector."], "on_the_method": {"known_error": "We have no test on magnets or on bands as narrow as its electrons', whose masses depend strongly on the functional and the U, and whose real carriers often hop as small polarons."}}, "run_times": {"this_property": ["r²SCAN+U single point with band energies, 8 runs (40 atoms, 5×5×5 k-mesh, spin-polarised): from 20 s (bands at 1 k-point) to 2.0 min (bands at 160 k-points) on 16 vCPUs (AMD EPYC), summing to 11 min.", "BoltzTraP2, band interpolation and Boltzmann transport (40 atoms, 28 bands, 194 irreducible k-points): 7 s on 4 vCPUs (AMD EPYC).", "Together these used 2.8 vCPU-hours."]}}